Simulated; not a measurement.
{"formula": "Ca10Ge16B6O51", "space_group": "Pba2", "property": "relaxed structure and ground state", "method": {"name": "LDA", "program": "dft", "in_general": "The crystal is relaxed with density functional theory in a plane-wave PAW code, using LDA, the local density approximation, with spin. DFT starts from a learned potential's guess (PET-MAD or PET-OMat) where that lies near the starting structure, and from the starting structure too where the guess goes far. A few collinear magnetic orders are tried wherever a moment survives, and the relaxation keeps the starting symmetry unless such an order lowers it. All this is at 0 K, for perfectly ordered crystals, without zero-point energy, spin–orbit coupling, a Hubbard U or long-range dispersion forces.", "caveats": ["Its PAW files were made for PBE, and in tests two programs' LDA formation energies typically differed by 0.01 eV per atom, and by 0.02 in oxides."]}, "values": {"volume_Å3_per_atom": 10.94, "density_g_per_cm3": 4.47, "formation_energy_eV_per_atom": -2.575, "band_gap_eV": 3.29, "least_direct_gap_eV": 3.35, "magnetic_order": "none"}, "structure": {"cell": {"a": 14.92, "b": 26.035, "c": 4.676}, "sites": [["Ca", "4c", 0.0063, 0.0993, -0.0017], ["Ca", "4c", 0.1156, 0.7958, 0.012], ["Ca", "4c", 0.1386, 0.6467, 1], ["Ca", "4c", 0.1471, 0.2233, 0.0138], ["Ca", "4c", 0.2446, 0.9244, 0.0317], ["Ge", "4c", 0.0082, 0.7153, 0.5132], ["Ge", "4c", 0.0415, 0.4224, 0.5219], ["Ge", "4c", 0.0808, 0.3465, 0.0216], ["Ge", "4c", 0.1074, 0.9944, 0.5123], ["Ge", "4c", 0.1473, 0.5254, 0.5175], ["Ge", "4c", 0.1891, 0.1294, 0.5204], ["Ge", "4c", 0.2151, 0.0494, 0.0198], ["Ge", "4c", 0.2145, 0.3231, 0.5263], ["B", "4c", 0.0202, 0.1784, 0.4768], ["B", "4c", 0.1239, 0.8813, 0.4865], ["B", "4c", 0.2003, 0.7229, 0.5558], ["O", "2a", 0, 0, 0.6825], ["O", "4c", 0.0003, 0.3819, 0.7906], ["O", "4c", 0.0061, 0.2285, 0.3191], ["O", "4c", 0.0181, 0.6669, 0.2572], ["O", "4c", 0.0254, 0.1814, 0.7729], ["O", "4c", 0.0497, 0.8539, 0.3575], ["O", "4c", 0.0563, 0.5555, 0.3495], ["O", "4c", 0.0702, 0.2885, 0.787], ["O", "4c", 0.1036, 0.1585, 0.3269], ["O", "4c", 0.1069, 0.4701, 0.6919], ["O", "4c", 0.1135, 0.4012, 0.2508], ["O", "4c", 0.1102, 0.7186, 0.7023], ["O", "4c", 0.1103, 0.0421, 0.2482], ["O", "4c", 0.1162, 0.9347, 0.3404], ["O", "4c", 0.1292, 0.882, 0.7826], ["O", "4c", 0.1429, 0.091, 0.7881], ["O", "4c", 0.1461, 0.3007, 0.2527], ["O", "4c", 0.1765, 0.3653, 0.7888], ["O", "4c", 0.1859, 0.9932, 0.7899], ["O", "4c", 0.1873, 0.5667, 0.7855], ["O", "4c", 0.2002, 0.7225, 0.2613], ["O", "4c", 0.2035, 0.8573, 0.3364], ["O", "4c", 0.2222, 0.5036, 0.2529], ["O", "4c", 0.2386, 0.77, 0.7031], ["O", "4c", 0.2435, 0.6033, 0.2528], ["O", "4c", 0.2478, 0.1786, 0.6996]], "relaxed_in": "LDA", "starting_structure": "a measured one from the Crystallography Open Database", "before_relaxation": {"space_group": "Pba2", "cell": {"a": 15.119, "b": 26.338, "c": 4.714}, "sites": [["Ca", "4c", 0.0071, 0.0986, 0], ["Ca", "4c", 0.1161, 0.7956, 0.0095], ["Ca", "4c", 0.138, 0.6457, 0.9988], ["Ca", "4c", 0.1468, 0.2235, 0.0119], ["Ca", "4c", 0.2459, 0.9247, 0.0261], ["Ge", "4c", 0.0088, 0.7155, 0.5107], ["Ge", "4c", 0.0412, 0.4223, 0.517], ["Ge", "4c", 0.0807, 0.3461, 0.018], ["Ge", "4c", 0.1074, 0.9942, 0.511], ["Ge", "4c", 0.147, 0.5252, 0.5138], ["Ge", "4c", 0.1885, 0.1293, 0.5162], ["Ge", "4c", 0.2154, 0.0493, 0.0168], ["Ge", "4c", 0.2147, 0.3232, 0.5212], ["B", "4c", 0.0198, 0.1785, 0.4807], ["B", "4c", 0.1249, 0.8808, 0.4898], ["B", "4c", 0.2007, 0.7227, 0.5388], ["O", "2a", 0, 0, 0.6728], ["O", "4c", 0.0018, 0.3822, 0.7872], ["O", "4c", 0.0064, 0.2285, 0.3211], ["O", "4c", 0.0176, 0.6677, 0.2529], ["O", "4c", 0.0253, 0.1812, 0.7718], ["O", "4c", 0.0499, 0.854, 0.3587], ["O", "4c", 0.057, 0.5561, 0.3537], ["O", "4c", 0.0675, 0.2891, 0.7823], ["O", "4c", 0.1031, 0.158, 0.3273], ["O", "4c", 0.1071, 0.47, 0.6805], ["O", "4c", 0.1112, 0.4007, 0.2461], ["O", "4c", 0.1114, 0.7183, 0.6914], ["O", "4c", 0.1118, 0.0413, 0.2458], ["O", "4c", 0.1161, 0.9351, 0.3399], ["O", "4c", 0.1291, 0.8822, 0.7827], ["O", "4c", 0.1448, 0.0909, 0.7845], ["O", "4c", 0.1466, 0.3016, 0.2507], ["O", "4c", 0.1763, 0.3639, 0.7859], ["O", "4c", 0.1844, 0.9942, 0.7861], ["O", "4c", 0.1877, 0.5651, 0.7825], ["O", "4c", 0.2009, 0.7224, 0.2555], ["O", "4c", 0.2032, 0.8576, 0.3379], ["O", "4c", 0.2208, 0.5046, 0.2487], ["O", "4c", 0.2399, 0.7699, 0.6934], ["O", "4c", 0.2451, 0.6028, 0.2493], ["O", "4c", 0.2478, 0.1779, 0.6922]]}}, "measured": ["The calculation began from the structure of COD 4326211 (Inorganic Chemistry, 2011, doi:10.1021/ic2008254)."], "notes_on_the_results": {"notes": ["Relaxed Ca₁₀Ge₁₆B₆O₅₁: space group Pba2, 166 atoms in the primitive cell, 10.94 Å³ per atom, 4.47 g/cm³", "Neighbours: Ca1 has 8 O (7 at 2.24 to 2.62 and 1 at 2.98 Å) [1 more O at 3.34 Å]. Ca2 has 8 O at 2.40 to 2.57 Å. Ca3 has 7 O at 2.23 to 2.50 Å [1 more O at 3.13 Å]. Ca4 has 8 O at 2.30 to 2.56 Å. Ca5 has 8 O (7 at 2.24 to 2.43 and 1 at 2.98 Å). Ge1, Ge2, Ge4, Ge5, Ge6 and Ge8 have 4 O at 1.74 to 1.80 Å [GeO₄ tetrahedron, angles 102 to 123°]. Ge3 and Ge7 have 6 O at 1.85 to 1.90 Å [GeO₆ octahedron, angles 82 to 97°]. B1, B2 and B3 have 4 O at 1.38 to 1.55 Å. O1 has 2 Ge at 1.80 Å (127° apart) and 2 Ca at 2.98 Å. O2, O4, O8, O11, O13, O16, O17, O18, O19, O20, O23 and O25 have 2 Ge at 1.74 to 1.90 Å (118 to 125° apart) and 1 Ca at 2.23 to 2.45 Å. O3, O12, O14, O22, O24 and O26 have 1 B at 1.51 to 1.55 Å, 1 Ge at 1.74 to 1.76 Å (B–O–Ge 119 to 127°) and 2 Ca at 2.34 to 2.58 Å. O5, O15 and O21 have 1 B at 1.38 to 1.39 Å and 3 Ca at 2.31 to 2.57 Å. O6 has 2 B at 1.45 Å (132° apart) and 2 Ca at 2.24 and 2.42 Å. O7 has 2 Ge at 1.75 and 1.76 Å (126° apart). O9 has 1 B at 1.52 Å, 1 Ge at 1.74 Å (B–O–Ge 121°) and 2 Ca at 2.33 and 2.62 Å. O10 has 2 Ge at 1.76 and 1.77 Å (124° apart) and 1 Ca at 2.98 Å. The shortest Ca–B distance is 3.00 Å, Ge–Ge 3.10 Å, Ca–Ge 3.28 Å and Ca–Ca 3.28 Å.", "Formation energy: −2.575 eV per atom, from fcc Ca (space group Fm-3m), Ge (space group Fd-3m), α-rhombohedral B (space group R-3m) and O₂ molecules.", "Magnetism: no moments survive from a start with parallel spins.", "Band gap (LDA): 3.29 eV, indirect, from the zone-boundary point k = (0, 0, 0.5) to Γ. The least direct gap is 3.35 eV, at Γ. Here k is in the reciprocal axes of the conventional cell."]}, "run_times": {"this_calculation": ["The learned potential PET-MAD, first guess at the structure, which DFT may not use (166 atoms): 63 s on 4 vCPUs (Intel Xeon).", "LDA single point, 2 runs (166 atoms): 2.3 min (8 k-points, spin-polarised) and 2.6 min (24 k-points) on 16 vCPUs.", "LDA relaxation (166 atoms, 8 k-points, 6 steps): 2.3 min on 16 vCPUs (Intel Xeon).", "LDA single point with band energies, 2 runs (166 atoms, 8 k-points): 2.9 min (bands at 15 k-points) and 7.1 min (bands at 52 k-points) on 16 vCPUs.", "Together these used 4.6 vCPU-hours."]}}